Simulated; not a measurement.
{"formula": "Sc6MnPt5", "space_group": "Immm", "property": "relaxed structure and formation energy", "method": {"name": "r²SCAN", "program": "our DFT code", "known_error": "On magnetic metals in our tests, it missed measured formation enthalpies by 0.08 eV per atom and volumes by 2% on average. Its competing phases and elements may have used any of our builds. Put on one zero, their energies agreed within 0.13 meV per atom in nine of ten, but about one magnetic run in fifty ended in another state."}, "notes": ["A learned potential took the relaxation's first steps, and DFT finished it. No distortion of lower symmetry was looked for, except any that an order of spins or orbitals brings, so the crystal may be unstable against one.", "The values with spin–orbit coupling rest on a further run, with no atom moved and the spins started along c. All the others leave it out. In our tests on six compounds, our DFT code and VASP differed by 0.01 eV per atom on average in the coupling's effect on the formation energy.", "The hull is built from a list of measured and predicted phases of these elements, in the same method. Most of those were relaxed by a learned potential and then loosely by DFT, which in a few left the potential's cell as it was.", "In our tests the cohesive energies of 22 transition metals missed by 0.4 eV per atom on average, and a compound carries its elements' errors in proportion.", "The states at the Fermi level are averaged over about 0.1 eV.", "A label such as Sc1 counts that element's sites, in the structure's order.", "The formation energy is relative to hcp Sc (ferromagnetic in r²SCAN, unlike the real metal; the moments lower that metal by about 40 meV per Sc atom), antiferromagnetic δ-Mn (lower in r²SCAN than its usual form) and fcc Pt.", "Our list of phases has no other structure of this formula, so none was compared.", "r²SCAN can give a metal moments that are too large, or that the real one lacks, and can choose the wrong order."], "values": {"formation_energy_eV_per_atom": -1.116, "energy_above_hull_meV_per_atom": 26, "cohesive_energy_eV_per_atom": 5.77, "band_gap_eV": 0.0, "states_at_fermi_level_per_eV_per_atom": 0.54, "unenhanced_sommerfeld_coefficient_mJ_per_K2_per_mol_of_atoms": 1.28, "density_g_per_cm3": 9.98, "volume_Å3_per_atom": 18.02, "magnetic_order": "antiferromagnetic", "kind_of_order_is_decided_in_this_method": true, "net_moment_μB_per_formula_unit": 0.0, "formation_energy_with_spin_orbit_eV_per_atom": -1.097, "band_gap_with_spin_orbit_eV": 0.0, "states_at_fermi_level_with_spin_orbit_per_eV_per_atom": 0.5, "dimensions_of_bonding": 3, "is_polar": false, "nearest_neighbours_Å": {"Sc–Pt": 2.71, "Sc–Mn": 2.9}, "neighbours": {"Sc1": "6 Pt (2 at 2.71, 2 at 2.79 and 2 at 2.92 Å), 2 Mn at 2.90 Å and 6 Sc (1 at 3.12, 4 at 3.34 and 1 at 3.49 Å)", "Sc2": "7 Pt at 2.76 to 3.06 Å, 1 Mn at 2.94 Å and 6 Sc at 3.23 to 3.37 Å", "Mn": "8 Sc (4 at 2.90 and 4 at 2.94 Å) and 6 Pt (4 at 3.10 and 2 at 3.30 Å)", "Pt1": "8 Sc (4 at 2.79 and 4 at 2.90 Å) and 2 Mn at 3.30 Å", "Pt2": "8 Sc (2 at 2.71, 4 at 2.88 and 2 at 3.06 Å) and 2 Mn at 3.10 Å", "Pt3": "8 Sc (2 at 2.76, 4 at 2.83 and 2 at 2.92 Å)"}, "shortest_distances_of_other_pairs_Å": {"Pt–Pt": 3.33}, "lowest_mixture_of_other_formulas": [{"formula": "ScPt", "space_group": "Cmcm", "share_of_atoms": 0.5, "formation_energy_eV_per_atom": -1.32, "structure_is_from": "OQMD"}, {"formula": "Sc3Pt2", "space_group": "P-3m1", "share_of_atoms": 0.417, "formation_energy_eV_per_atom": -1.157, "structure_is_from": "OQMD"}, {"formula": "Mn", "share_of_atoms": 0.083}], "energy_above_that_mixture_meV_per_atom": 26}, "structure": {"cell": {"a": 4.633, "b": 6.608, "c": 14.126}, "sites": [["Sc", "4g", 0, 0.2642, 0], ["Sc", "8l", 0, 0.2452, 0.3298], ["Mn", "2b", 0, 0.5, 0.5], ["Pt", "2c", 0.5, 0.5, 0], ["Pt", "4i", 0, 0, 0.1464], ["Pt", "4j", 0.5, 0, 0.3249]], "relaxed_in": "r²SCAN", "before_relaxation": {"source": "a calculated one from the Alexandria database", "space_group": "Immm", "cell": {"a": 4.641, "b": 6.488, "c": 13.96}, "sites": [["Sc", "4g", 0, 0.246, 0], ["Sc", "8l", 0, 0.2523, 0.3373], ["Mn", "2b", 0, 0.5, 0.5], ["Pt", "2c", 0.5, 0.5, 0], ["Pt", "4i", 0, 0, 0.1619], ["Pt", "4j", 0.5, 0, 0.3264]]}}, "notes_on_the_results": {"notes": ["The ScPt in the mixture lies 15 meV per atom below a measured form, which is in space group Pm-3m (COD 1523662)."]}, "run_times": {"relaxation_and_ground_state": ["The learned potential PET-OMat, first guess at the structure, which DFT may not use (12 atoms): 10 s on 4 vCPUs (AMD EPYC).", "Our DFT code, r²SCAN single point, 2 runs (12 atoms, spin-polarised): 21 s (48 k-points) and 37 s (192 k-points, light settings) on 4 vCPUs (Intel Xeon).", "Our DFT code, r²SCAN single point, 9 runs (spin-polarised): from 8 s (12 atoms, 240 k-points, light settings) to 69 s (24 atoms, 216 k-points) on 16 vCPUs, summing to 4.5 min.", "Our DFT code, r²SCAN relaxation, 2 runs (spin-polarised): 19 s (12 atoms, 200 k-points, 7 steps) and 37 s (24 atoms, 100 k-points, 5 steps) on 16 vCPUs.", "Our DFT code, r²SCAN single point with band energies (24 atoms, 216 k-points, bands at 115 k-points, spin-polarised): 2.1 min on 16 vCPUs (Intel Xeon).", "Our DFT code, r²SCAN single point with density of states (24 atoms, 64 k-points, 512-point k-mesh for the density of states, spin-polarised): 99 s on 16 vCPUs (Intel Xeon).", "Our DFT code, r²SCAN+SOC single point with density of states (24 atoms, 64 k-points, 512-point k-mesh for the density of states): 2.1 min on 16 vCPUs (AMD EPYC).", "Together these used 3.1 vCPU-hours."]}}